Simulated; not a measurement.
{"formula": "W3Pt2N", "space_group": "P4_132", "property": "relaxed structure and formation energy", "method": {"name": "r²SCAN", "program": "our DFT code", "known_error": "On alloys and other crystals with few anions or none in our tests, it missed measured formation enthalpies by 0.05 eV per atom and volumes by 1.5% on average. Its competing phases and elements may have used any of our builds. Put on one zero, their energies agreed within 0.13 meV per atom in nine of ten, but about one magnetic run in fifty ended in another state."}, "notes": ["A learned potential took the relaxation's first steps, and DFT finished it. No distortion of lower symmetry was looked for, except any that an order of spins or orbitals brings, so the crystal may be unstable against one.", "The values with spin–orbit coupling rest on a further run, with no atom moved. All the others leave it out. In our tests on six compounds, our DFT code and VASP differed by 0.01 eV per atom on average in the coupling's effect on the formation energy.", "The hull is built from a list of measured and predicted phases of these elements, in the same method. Most of those were relaxed by a learned potential and then loosely by DFT, which in a few left the potential's cell as it was.", "In our tests the cohesive energies of 22 transition metals missed by 0.4 eV per atom on average, and a compound carries its elements' errors in proportion.", "The states at the Fermi level are averaged over about 0.1 eV.", "The formation energy is relative to bcc W, fcc Pt and N₂ molecules.", "Our list of phases has no other structure of this formula, so none was compared."], "values": {"formation_energy_eV_per_atom": -0.285, "energy_above_hull_meV_per_atom": 50, "cohesive_energy_eV_per_atom": 6.96, "band_gap_eV": 0.0, "states_at_fermi_level_per_eV_per_atom": 0.22, "unenhanced_sommerfeld_coefficient_mJ_per_K2_per_mol_of_atoms": 0.53, "density_g_per_cm3": 19.64, "volume_Å3_per_atom": 13.47, "magnetic_order": "none", "formation_energy_with_spin_orbit_eV_per_atom": -0.258, "band_gap_with_spin_orbit_eV": 0.0, "states_at_fermi_level_with_spin_orbit_per_eV_per_atom": 0.26, "dimensions_of_bonding": 3, "is_polar": false, "nearest_neighbours_Å": {"W–N": 2.16, "Pt–Pt": 2.61}, "neighbours": {"W": "2 N at 2.16 Å (153° apart), 6 Pt (2 at 2.74, 2 at 2.90 and 2 at 2.91 Å) and 6 W (4 at 2.85 and 2 at 2.97 Å)", "Pt": "3 Pt at 2.61 Å and 9 W (3 at 2.74, 3 at 2.90 and 3 at 2.91 Å)", "N": "6 W at 2.16 Å"}, "lowest_mixture_of_other_formulas": [{"formula": "WPt2", "space_group": "Immm", "share_of_atoms": 0.5, "formation_energy_eV_per_atom": -0.348, "structure_is_from": "the Materials Project"}, {"formula": "WN", "space_group": "Pm-3m", "share_of_atoms": 0.333, "formation_energy_eV_per_atom": -0.481, "structure_is_from": "OQMD"}, {"formula": "W", "share_of_atoms": 0.167}], "energy_above_that_mixture_meV_per_atom": 50}, "structure": {"cell": {"a": 6.863}, "sites": [["W", "12d", 0.125, 0.1984, 0.4484], ["Pt", "8c", 0.0549, 0.0549, 0.0549], ["N", "4a", 0.375, 0.375, 0.375]], "relaxed_in": "r²SCAN", "before_relaxation": {"source": "a calculated one from the Alexandria database", "space_group": "P4_132", "cell": {"a": 6.916}, "sites": [["W", "12d", 0.125, 0.1983, 0.4483], ["Pt", "8c", 0.0545, 0.0545, 0.0545], ["N", "4a", 0.375, 0.375, 0.375]]}}, "notes_on_the_results": {"notes": ["The relaxed crystal is itself among the listed phases, one built by analogy with a form of Mo₃Pt₂N.", "No lower state came from starting with parallel spins."]}, "run_times": {"relaxation_and_ground_state": ["The learned potential PET-MAD, first guess at the structure, which DFT may not use (24 atoms): 7 s on 4 vCPUs (AMD EPYC).", "Our DFT code, r²SCAN single point, 5 runs (24 atoms): from 25 s (5×5×5 k-mesh, light settings) to 53 s (7×7×7 k-mesh) on 4 vCPUs (Intel Xeon), summing to 3.5 min.", "Our DFT code, r²SCAN relaxation (24 atoms, 128 k-points, 5 steps): 20 s on 16 vCPUs (Intel Xeon).", "Our DFT code, r²SCAN single point with band energies (24 atoms, 128 k-points, bands at 48 k-points): 34 s on 16 vCPUs (Intel Xeon).", "Our DFT code, r²SCAN single point with density of states (24 atoms, 54 k-points, 432-point k-mesh for the density of states): 12 s on 16 vCPUs (Intel Xeon).", "Our DFT code, r²SCAN+SOC single point with density of states (24 atoms, 54 k-points, 432-point k-mesh for the density of states): 1.9 min on 16 vCPUs (Intel Xeon).", "Together these used 62 vCPU-minutes."]}}